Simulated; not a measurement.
{"property": "binding of a point defect to a dislocation", "host": "AlP", "host_structure": "zinc-blende", "dislocation": "30° Shockley partial", "burgers_vector": "1/6⟨112⟩, 2.24 Å long", "line": "⟨110⟩", "glide_plane": "{111}", "core": "P core", "form": "glide set, with its core atoms paired along the line", "defect": "Ge in place of P", "series": ["Substitutes for P, and its vacancy, at the 30° Shockley partial (P core) in AlP, by defect", "Ge in place of P at the dislocations of AlP, by dislocation"], "definition": "The defect's energy in the perfect crystal less that at its best place found at the core, each over the same cell without it, so that a positive value means attraction. The defect is defined by the atoms added and removed, and may take any shape. The main value has the Fermi level at the middle of each method's own gap, and on each side the charge that HSE06 makes stable there, among those found. The cores' own bands keep their filling.", "cell": "A periodic cell of 576 atoms, 15.5 Å long along the line, has two straight dislocations of opposite sign, joined by a ribbon of intrinsic stacking fault. Each lies 19 Å from the nearest other, and the cell was strained to cancel its mean stress, except along the line. The two cores are chemically unlike, and can carry opposite charges, which shifts each one's electrostatic potential. One dislocation takes the defect.", "method": "Plane-wave PAW DFT in our DFT code, at 0 K, with no vibrations or spin–orbit coupling. Every run has a cutoff of 330 eV (the middle of its fade, and below the program's default for many elements) and Gaussian smearing of 0.01 eV. r²SCAN relaxed the structures, at its own lattice. The values in HSE06 and a dielectric-dependent r²SCAN hybrid (13.6% exact exchange, which is 1/ε∞ in r²SCAN) are single points on those. Each supercell's energy follows our DFT code's search for lower electronic states, magnetic ones included. The reference is a perfect supercell of 576 atoms with the same length along the line. Forces are under 0.02 eV/Å, at the k-point (¼, ¼, ¼). Charged cells have Kumagai and Oba's correction, with r²SCAN's static permittivity (a mean of 9.5), and the two cells are aligned by the potential at the atoms farthest from the cores. A charge counts only where our own test finds its carriers bound to the defect, and not spread through the cell or along a core. A carrier that only a hybrid's own relaxation would trap is missed.", "search": "At the core the learned potential PET-MAD made 62 relaxations, from unlike sites and from random leaps. At each charge of the main search another learned potential relaxed 42 starts. DFT relaxed 10 structures: the lowest of those and some sites picked for their strain or bonding, and at other charges its own lowest and some with a bond opened. The perfect crystal was searched likewise, with 6 in DFT.", "known_errors": "This kind of calculation missed its small check against measurements. In Si, r²SCAN binds neutral O 44% and neutral B 90% more strongly than measured, and neutral Au 53% more weakly, though measurements average over sites. A weaker check of sites, mostly against images of nitride alloys, passed with 9 of 10: in eight cases in GaN, AlN and diamond (four from one experiment) r²SCAN puts the solute on the observed side of the core, as its size alone would, and in GaN it picks the dislocation that gathers more Al, but not the one that gathers more Mg. Binding energies in other hosts, and the charge levels, are unchecked. In 15 repeats, a cell with 1.8 times the atoms changed r²SCAN's binding by 0.025 eV (3%) on average, and by up to 0.08 eV (20%) for a charged dopant in GaAs. In 5, a longer line changed it by 0.016 eV (1%) on average. In 29 random cases, two searches from different seeds, one twice as wide and neither with exchanges of atoms, gave main values within 0.05 eV in 25. For a vacancy and an interstitial in SiC they differed by 0.6 and 0.7 eV (19 and 66%). In 6 cases the energy at some charge differed by over 0.1 eV, so the other charges and the levels are less sure. On 67 bindings in 14 semiconductors, r²SCAN in VASP differed by 0.024 eV (2%) on average, and at most by 0.18 eV (43%), for Cu in InP. That leaves out five in which VASP ended in another spin state, and those in which it gave no value. In 58 tests of r²SCAN, PBEsol and RPBE on small cells, these settings gave forces within 0.5% of those at 600 eV with the default cores.", "doubts": ["A charged defect's binding here includes the electrostatic potential of a charged line, which depends on the distance to the other core, and in a real crystal on its screening.", "Some of these results are doubtful; see the notes after them."], "charge": {"at_the_core": -1, "in_the_perfect_crystal": -1}, "binding_energy_eV": {"r²SCAN": 1.07, "HSE06": 1.07, "dielectric-dependent r²SCAN hybrid": 1.09}, "agreement": "All find attraction. They span 0.02 eV, or 2% of their mean size.", "by_charge": {"+3": {"r²SCAN at the core": "not calculated", "r²SCAN in the perfect crystal": "leaves holes in a band"}, "+1": {"r²SCAN at the core": "changes the other dislocation's bonds, probably by passing carriers to it", "r²SCAN in the perfect crystal": "4 Al at 2.43–2.56 Å, 2.0 μB"}, "0": {"r²SCAN at the core": "changes the other dislocation's bonds, probably by passing carriers to it", "r²SCAN in the perfect crystal": "4 Al at 2.42–2.54 Å, 1.0 μB"}, "−1": {"r²SCAN at the core": "3 Al + 1 P at 2.38–2.45 Å, 0.0 μB", "r²SCAN in the perfect crystal": "4 Al at 2.39 Å, 0.0 μB", "binding_eV": {"r²SCAN": 1.07, "HSE06": 1.07}}}, "charge_levels": {"about": "Transitions between the charges that count, in eV above the perfect crystal's valence edge, so with no shallow, hydrogen-like ones. HSE06 has only the charges that r²SCAN makes stable, or nearly so, in or near its gap, at the core or in the crystal. The core's are given only within the window in which the clean core stays neutral, as judged by the clean array's bands and by opening a bond to trap two carriers.", "r²SCAN": {"crystal's_gap": 1.92, "in_the_perfect_crystal": {"+1/0": 0.1, "0/−1": 0.55}, "window": [1.04, 1.38], "at_the_core": "none found", "binding_eV_with_the_Fermi_level_at_the_window's_ends": [1.07, 1.07]}, "HSE06": {"crystal's_gap": 2.28, "in_the_perfect_crystal": {"+1/0": 0.29, "0/−1": 0.77}, "window": [1.08, 1.72], "at_the_core": "none found", "binding_eV_with_the_Fermi_level_at_the_window's_ends": [1.07, 1.07]}}, "by_place": {"about": "r²SCAN's binding at each unlike place that it relaxed, with the charge −1 there and in the perfect crystal.", "columns": ["x from the core's middle (Å)", "y", "the clean site's volume (% over the crystal's)", "nearest atoms", "binding (eV)"], "rows": [[-0.2, -0.7, 1.4, "3 Al + 1 P at 2.38–2.45 Å", 1.07], [-0.2, -0.7, 0.6, "3 Al + 1 P at 2.37–2.45 Å", 1.06], [-3.2, -0.6, 4.8, "4 Al at 2.41–2.45 Å", 0.52], [-1.9, 2.6, 6.1, "4 Al at 2.42–2.43 Å", 0.46], [9.4, 8.9, 0.0, "4 Al at 2.39 Å", 0.01, "between the dislocations"], [1.0, -3.9, -5.3, "4 Al at 2.35–2.38 Å", -0.07]]}, "structures_in_r²SCAN": {"about": "Of the main states. Atoms are given in Å from the guest, with z along the line, and at the core y normal to {111}. The crystal's nearest neighbours are 2.37 Å apart. A Löwdin charge depends on its basis, and suits only a comparison of the two places.", "clean_core": {"period_ang": 7.75, "in_7.75_ang_of_line": {"rings_of_3_4_5_or_7_atoms": {"5": 3}, "atoms_without_their_four_usual_neighbours": {"P bonded to 3 Al and 1 P": 2}}, "shortest_and_longest_bonds_ang": {"Al–P": [2.32, 2.46], "P–P": [2.28, 2.28]}, "least_and_greatest_bond_angle_deg": [90, 125]}, "at_the_core": {"ang_from_the_core's_middle": 0.7, "side": "the extra half-plane's (compressed)", "clean_site's_Voronoi_volume_percent_over_the_crystal's": 1.4, "clean_site's_neighbours": {"Al": 3, "P": 1}, "electron's_potential_energy_at_the_clean_site_over_the_far_atoms'_eV": -0.97, "nearest_atoms": "3 Al + 1 P at 2.38–2.45 Å", "ang_off_its_site": 0.1, "host_atoms_that_moved_over_0.3_bonds": 0, "Lowdin_charge_e": -0.28, "moment_added_to_the_cell_muB": 0.0, "charge_correction_eV": 0.08, "atoms": ["Ge 0.00 0.00 0.00", "Al 2.15 0.98 0.28", "Al -0.04 -2.35 0.61", "P -0.03 -0.01 -2.45", "Al -2.03 0.99 0.95", "P -3.33 0.17 -0.89", "Al -2.11 0.97 -2.74", "P 1.13 -3.20 -1.27", "P 3.29 0.14 -1.61", "P 1.80 3.32 -0.10", "Al -0.05 -2.29 -3.06", "P 3.07 0.17 2.35", "P -2.27 -3.08 0.87", "P -1.74 3.32 1.46", "Al 1.96 0.93 -3.41", "P 1.01 -2.98 2.64", "Al -3.36 -2.21 -1.01", "Al 3.27 -2.23 -1.44"]}, "in_the_perfect_crystal": {"nearest_atoms": "4 Al at 2.39 Å", "ang_off_its_site": 0.0, "host_atoms_that_moved_over_0.3_bonds": 0, "Lowdin_charge_e": -0.54, "moment_added_to_the_cell_muB": 0.0, "charge_correction_eV": 0.08, "atoms": ["Ge 0.00 0.00 0.00", "Al -1.13 0.80 1.95", "Al -1.13 0.80 -1.95", "Al 0.00 -2.39 0.00", "Al 2.25 0.80 0.00", "P -0.01 0.01 3.90", "P -0.01 0.01 -3.90", "P -2.25 -3.19 0.00", "P 2.26 3.18 0.00", "P 1.12 -3.19 1.95", "P 1.12 -3.19 -1.95", "P 3.39 0.01 1.95", "P 3.39 0.01 -1.95", "P -1.13 3.18 1.96", "P -1.13 3.18 -1.96", "P -3.38 0.01 1.96", "P -3.38 0.01 -1.96"]}}, "notes_on_the_results": {"doubts": ["In r²SCAN the clean cell would itself take up charge at that Fermi level, so the neutral line isn't the true reference there."]}, "run_times": ["r²SCAN relaxation of the host alone in the dipole's cell, with a search for lower electronic states, in our DFT code (576 atoms): 26 s on one H100.", "a search of a defect's sites and shapes, with the learned potential PET-MAD, 2 runs (576 atoms): 240 to 258 s each on 16 vCPUs (AMD EPYC 9755).", "r²SCAN relaxation of the defect in the dipole's cell, with a search for lower electronic states, in our DFT code, 10 runs (576 atoms): 26 to 115 s each on one H100.", "relaxations with a learned potential, and not DFT, 7 runs (576 atoms): 3 to 7 s each on one shared H100.", "HSE06 single point of the defect in the dipole's cell, with a search for lower electronic states, in our DFT code (576 atoms): 47 s on one H100.", "HSE06 single point of the host alone in the dipole's cell, with a search for lower electronic states, in our DFT code (576 atoms): 45 s on one H100.", "r²SCAN relaxation of carriers that the clean core traps, in the dipole's cell, with a search for lower electronic states, in our DFT code, 2 runs (576 atoms): 28 to 35 s each on one H100.", "HSE06 single point of carriers that the clean core traps, in the dipole's cell, with a search for lower electronic states, in our DFT code (576 atoms): 48 s on one H100.", "dielectric-dependent r²SCAN hybrid single point of the defect in the dipole's cell, with a search for lower electronic states, in our DFT code (576 atoms): 68 s on one H100.", "dielectric-dependent r²SCAN hybrid single point of the host alone in the dipole's cell, with a search for lower electronic states, in our DFT code (576 atoms): 65 s on one H100.", "r²SCAN relaxation of the host alone in the perfect supercell, with a search for lower electronic states, in our DFT code (576 atoms): 24 s on one H100.", "r²SCAN relaxation of the defect in the perfect supercell, with a search for lower electronic states, in our DFT code, 6 runs (576 atoms): 26 to 259 s each on one H100.", "HSE06 single point of the defect in the perfect supercell, with a search for lower electronic states, in our DFT code, 3 runs (576 atoms): 47 to 54 s each on one H100.", "HSE06 single point of the host alone in the perfect supercell, with a search for lower electronic states, in our DFT code (576 atoms): 44 s on one H100.", "dielectric-dependent r²SCAN hybrid single point of the defect in the perfect supercell, with a search for lower electronic states, in our DFT code (576 atoms): 67 s on one H100.", "dielectric-dependent r²SCAN hybrid single point of the host alone in the perfect supercell, with a search for lower electronic states, in our DFT code (576 atoms): 68 s on one H100."]}